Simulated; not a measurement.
{"formula": "BaTi(PO4)2", "space_group": "C2/m", "property": "spin–orbit splittings at the band edges", "method": {"name": "r²SCAN with spin–orbit coupling", "program": "dft", "known_error": "In our tests on 11 semiconductors with no atom heavier than tellurium, r²SCAN's split-off energies were typically 5% under the measured ones (in Carrier and Wei, arXiv:cond-mat/0403409), while its gaps are usually too narrow, and its spin splittings have had only one test against measurement (Sakano et al., arXiv:1205.3005)."}, "notes": ["The bands, and so the gap, were made self-consistent with spin–orbit coupling, with no atom moved.", "The crystal has an inversion, which with time reversal keeps every level twofold, so no band's spins are split.", "Coordinates of k are in the reciprocal axes of the conventional cell.", "The remaining notes are on the crystal's structure and ground state.", "In a wide-gap oxide of Ti, V, Nb, Ta, Mo or W, the gap in r²SCAN is typically 0 to 15% below the measured edge of absorption, by our tests."], "structure": {"cell": {"a": 8.294, "b": 5.205, "c": 7.739, "beta": 94.32}, "sites": [["Ba", "2a", 0, 0, 0], ["Ti", "2c", 0, 0, 0.5], ["P", "4i", 0.3655, 0, 0.7081], ["O", "4i", 0.2233, 0, 0.5696], ["O", "4i", 0.3158, 0, 0.8922], ["O", "8j", 0.03, 0.2591, 0.3204]], "relaxed_in": "r²SCAN", "starting_structure": "a calculated one from the Materials Project"}, "values": {"r²SCAN_gap_without_the_coupling_eV": 3.14, "r²SCAN_gap_with_the_coupling_eV": 3.14, "valence_top_at": "near k = (0.09, 0, −0.42)", "conduction_bottom_at": "Γ", "valence_spin_splitting_meV": 0, "valence_spin_splitting_coefficient_α_eV_Å": 0, "conduction_spin_splitting_meV": 0, "conduction_spin_splitting_coefficient_α_eV_Å": 0}, "measured": ["Measured on BaTi(PO4)2 (phase not stated): band gap 3.8 eV (298 K)."], "ground_state": {"method": "r²SCAN", "program": "dft", "energy_above_hull_meV_per_atom": 0, "magnetic_order": "none"}, "notes_on_the_results": {"notes": ["Without the coupling, neither edge is a threefold level that lies clear of the other bands, so no split-off energy is given."]}, "run_times": {"this_property": ["r²SCAN+SOC single point with band energies (12 atoms, 63 k-points, with a search for the band edges over many further k-points): 11 s on 16 vCPUs (AMD EPYC)."]}}